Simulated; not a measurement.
{"formula": "ZrTiMn4", "space_group": "C2/m", "property": "plasma frequency and Fermi velocity", "method": {"name": "r²SCAN", "program": "The DFT code and BoltzTraP2 26.3.1", "known_error": "In our tests on 28 metals, its plasma frequencies missed the measured ones by 13% in the median and were mostly too high, most of all in the magnets Fe and FeSn, at 1.7 and 2.6 times the measured."}, "notes": ["BoltzTraP2 interpolated the bands from 1134 irreducible k-points. The sums over the Fermi surface are at 300 K, without spin–orbit coupling. The plasma frequency is Drude's, unscreened. All electrons are taken to have one mean free path λ, which isn't calculated. Correlations that make electrons heavier are left out.", "These are the figures of the magnetic order that is given, and can change much with that order.", "The remaining notes are on the crystal's structure and ground state.", "A non-collinear magnetic order, of which none was calculated, may be lower.", "r²SCAN can give a metal moments that are too large, or that the real one lacks, and can choose the wrong order.", "r²SCAN's large moments on Mn made several metals' volumes over 5% too large in our tests."], "caution": "The crystal's structure or ground state is in some doubt; see the notes after the results.", "values": {"plasma_frequency_eV": 1.71, "rms_fermi_velocity_1e5_m_per_s": 1.85, "resistivity_times_mean_free_path_1e-16_ohm_m2": 33.2, "lowest_plasma_frequency_eV": 1.32, "highest_plasma_frequency_eV": 2.05, "resistivity_times_mean_free_path_along_best_axis_1e-16_ohm_m2": 24.0, "resistivity_times_mean_free_path_along_worst_axis_1e-16_ohm_m2": 52.8}, "structure": {"cell": {"a": 8.752, "b": 5.193, "c": 8.153, "beta": 90.05}, "sites": [["Zr", "4i", 0.3415, 0, 0.076], ["Ti", "4i", 0.3452, 0, 0.437], ["Mn", "2a", 0, 0, 0], ["Mn", "2c", 0, 0, 0.5], ["Mn", "4i", 0.1728, 0, 0.7419], ["Mn", "8j", 0.0884, 0.2535, 0.2586]], "relaxed_in": "r²SCAN", "starting_structure": "a calculated one from the Materials Project"}, "ground_state": {"method": "r²SCAN", "program": "dft", "energy_above_hull_meV_per_atom": 9, "magnetic_order": "antiferromagnetic"}, "notes_on_the_results": {"notes": ["The plasma frequency is 2.05 eV along c, 1.69 along b and 1.32 along a, with a root mean square of 1.71. On their own k-mesh, these sums have 0.51 states per eV and atom at the Fermi level.", "The resistivity times λ is 24.0 × 10⁻¹⁶ Ω m² along c, 33.7 along b and 52.8 along a, with a harmonic mean of 33.2.", "The remaining notes are on the crystal's structure and ground state.", "The crystal's relaxation began in space group P-3m1 with 12 atoms in the primitive cell, and didn't keep that symmetry.", "Against the structure on which the magnetic orders were first compared, the lowest one's relaxation strains the crystal by up to 2.7% and shifts atoms by up to 0.13 Å."]}, "run_times": {"this_property": ["r²SCAN single point with band energies, 14 runs (24 atoms, 240 k-points, spin-polarised): from 77 s (bands at 64 k-points) to 3.1 min (bands at 284 k-points) on 16 vCPUs (AMD EPYC), summing to 31 min.", "BoltzTraP2, band interpolation and Boltzmann transport, 4 runs (24 atoms): from 5 s (26 bands, 64 irreducible k-points) to 15 s (26 bands, 1,134 irreducible k-points) on 4 vCPUs (AMD EPYC), summing to 33 s.", "Together these used 8.4 vCPU-hours."]}}